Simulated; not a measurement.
{"formula": "Mg3Ag4Zn2In2", "space_group": "P-3m1", "property": "Bader charges", "method": {"name": "r²SCAN, with Bader's analysis of the density", "program": "our DFT code", "known_error": "In our tests on over 100 crystals, our DFT code's and VASP's mean charges of an element differed by 0.01 e in the median, and by about 0.3 e at most, in perchlorates, where our DFT code's match a calculation with all the electrons."}, "notes": ["A Bader charge is not an oxidation state: in a salt it's usually smaller, and in an alloy it also counts how the atoms share the space.", "Our own script averages the atoms' charges, and gives any maximum of the density on a bond between two like atoms of a non-metal or metalloid to those atoms.", "Electrons between the atoms, as in an electride, count as an atom's unless the density has a maximum there."], "values": {"mean_charges_e": {"Mg": 1.53, "Ag": -1.0, "Zn": -0.33, "In": 0.04}, "mean_basin_volumes_Å3": {"Mg": 6.7, "Ag": 24.8, "Zn": 18.8, "In": 24.7}}, "structure": {"cell": {"a": 4.619, "c": 11.151}, "sites": [["Mg", "1a", 0, 0, 0], ["Mg", "2c", 0, 0, 0.2656], ["Ag", "2d", "1/3", "2/3", 0.1541], ["Ag", "2d", "1/3", "2/3", 0.6764], ["Zn", "2d", "1/3", "2/3", 0.9119], ["In", "2d", "1/3", "2/3", 0.4245]], "relaxed_in": "r²SCAN", "starting_structure": "a calculated one from the Alexandria database"}, "ground_state": {"method": "r²SCAN", "program": "our DFT code", "energy_above_hull_meV_per_atom": 57, "magnetic_order": "none"}, "run_times": {"this_property": ["Our DFT code, r²SCAN single point with Bader charges (11 atoms, 540 k-points): 40 s on 4 vCPUs (Intel Xeon)."]}}